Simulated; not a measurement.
{"formula": "Li4MnAlO6", "space_group": "C2", "property": "relaxed structure and formation energy", "method": {"name": "r²SCAN+U (U = 1.7 eV on Mn)", "program": "dft", "known_error": "On oxides and halides with a U in our tests, it missed measured formation enthalpies by 0.03 eV per atom and volumes by 1% on average. Its competing phases and elements may have used any of our builds. Put on one zero, their energies agreed within 0.13 meV per atom in nine of ten, but about one magnetic run in fifty ended in another state."}, "notes": ["A learned potential took the relaxation's first steps, and DFT finished it. No distortion of lower symmetry was looked for, except any that an order of spins or orbitals brings, so the crystal may be unstable against one.", "The hull is built from a list of measured and predicted phases of these elements, in the same method. Most of those were relaxed by a learned potential and then loosely by DFT, which in a few left the potential's cell as it was.", "The energies of the metals with a U, and of O₂, F₂ and Cl₂, each have a shift that is fitted to measured formation enthalpies.", "The states at the Fermi level are averaged over about 0.1 eV.", "A label such as Li1 counts that element's sites, in the structure's order.", "The formation energy is relative to bcc Li, Mn's fitted energy, fcc Al and O₂'s fitted energy.", "Our list of phases has no other structure of this formula, so none was compared.", "r²SCAN+U can choose the wrong magnetic order, or give one to a crystal that really has none."], "caution": "Some of these results are doubtful; see the notes after them.", "values": {"formation_energy_eV_per_atom": -2.32, "energy_above_hull_meV_per_atom": 60, "band_gap_eV": 0.0, "states_at_fermi_level_per_eV_per_atom": 0.39, "unenhanced_sommerfeld_coefficient_mJ_per_K2_per_mol_of_atoms": 0.93, "density_g_per_cm3": 3.5, "volume_Å3_per_atom": 8.12, "magnetic_order": "ferromagnetic", "kind_of_order_is_decided_in_this_method": true, "net_moment_μB_per_formula_unit": 2.0, "dimensions_of_bonding": 3, "is_polar": true, "nearest_neighbours_Å": {"Mn–O": 1.88, "Al–O": 1.89, "Li–O": 1.99}, "neighbours": {"Li1, Li2 and Li3": "6 O at 1.99 to 2.16 Å [LiO₆ octahedron, angles 81 to 99°]", "Li4": "6 O (2 at 2.03, 2 at 2.05 and 2 at 2.06 Å) [LiO₆ octahedron, angles 83 to 96°]", "Mn": "6 O (2 at 1.88, 2 at 1.89 and 2 at 1.91 Å) [MnO₆ octahedron, angles 83 to 93°]", "Al": "6 O (2 at 1.89 and 4 at 1.90 Å) [AlO₆ octahedron, angles 83 to 94°]", "O1, O2 and O3": "1 Al at 1.89 to 1.90 Å, 1 Mn at 1.88 to 1.91 Å and 4 Li at 1.99 to 2.16 Å"}, "shortest_distances_of_other_pairs_Å": {"Li–Li": 2.68, "Li–Al": 2.8, "Li–Mn": 2.81, "Mn–Al": 2.82}, "lowest_mixture_of_other_formulas": [{"formula": "Li2MnO3", "space_group": "C2/m", "share_of_atoms": 0.5, "formation_energy_eV_per_atom": -2.198, "structure_is_from": "the Materials Project"}, {"formula": "LiAlO2", "space_group": "R-3m", "share_of_atoms": 0.333, "formation_energy_eV_per_atom": -3.042, "structure_is_from": "the Materials Project"}, {"formula": "Li2O2", "space_group": "P6_3/mmc", "share_of_atoms": 0.167, "formation_energy_eV_per_atom": -1.602, "structure_is_from": "the Materials Project"}], "energy_above_that_mixture_meV_per_atom": 60}, "structure": {"cell": {"a": 4.881, "b": 8.502, "c": 4.986, "beta": 109.58}, "sites": [["Li", "2a", 0, 0, 0], ["Li", "2a", 0, 0.3149, 0], ["Li", "2a", 0, 0.6607, 0], ["Li", "2b", 0, 0.1554, 0.5], ["Mn", "2b", 0, 0.8251, 0.5], ["Al", "2b", 0, 0.4929, 0.5], ["O", "4c", 0.2182, 0.6575, 0.7275], ["O", "4c", 0.2462, 0.4777, 0.2761], ["O", "4c", 0.2461, 0.8358, 0.2781]], "relaxed_in": "r²SCAN+U (U = 1.7 eV on Mn)", "before_relaxation": {"source": "a calculated one from the Open Quantum Materials Database", "space_group": "C2", "cell": {"a": 4.908, "b": 8.525, "c": 4.968, "beta": 109.6}, "sites": [["Li", "2a", 0, 0, 0], ["Li", "2a", 0, 0.3138, 0], ["Li", "2a", 0, 0.6608, 0], ["Li", "2b", 0, 0.1571, 0.5], ["Mn", "2b", 0, 0.8251, 0.5], ["Al", "2b", 0, 0.4927, 0.5], ["O", "4c", 0.2208, 0.6571, 0.7284], ["O", "4c", 0.2452, 0.4798, 0.2736], ["O", "4c", 0.2478, 0.836, 0.2753]]}}, "notes_on_the_results": {"notes": ["Through their 6 O, Li1 to Li3 each share edges with 8 Li, 2 Mn and 2 Al, and corners with 2 Li (Li–O–Li 171°), 2 Mn and 2 Al. Through its 6 O, Li4 shares edges with 6 Li, 3 Mn and 3 Al, and corners with 6 Li (Li–O–Li 171°). Through its 6 O, Mn shares edges with 9 Li and 3 Al, and corners with 6 Li. Through its 6 O, Al shares edges with 9 Li and 3 Mn, and corners with 6 Li.", "Occupations of the d shells' natural orbitals, out of 1 for each spin, with U = 1.7 eV on Mn: Mn, majority 0.98, 0.97, 0.94, 0.52 × 2 and minority 0.34 × 2, 0.14, 0.13, 0.12.", "The electrons with a U may settle in several states, and this is the lowest that a search found in this cell.", "Its Fermi level lies about 0.4 eV below a gap of about 2.7 eV, with 1 hole between them for every 12 atoms.", "The crystal comes out as a metal with its U, which suits insulators: a U favours moments, and an order of charges or orbitals that would open a gap can be missed."]}, "run_times": {"relaxation_and_ground_state": ["The learned potential PET-OMat, first guess at the structure, which DFT may not use (12 atoms): 7 s on 4 vCPUs (AMD EPYC).", "r²SCAN+U single point, 18 runs (12 atoms): from 6 s (60 k-points, spin-polarised, light settings) to 27 s (100 k-points, spin-polarised) on 4 vCPUs, summing to 4.8 min.", "r²SCAN+U single point, 13 runs (spin-polarised): from 11 s (24 atoms, 100 k-points, light settings) to 2.5 min (48 atoms, 240 k-points) on 16 vCPUs (Intel Xeon), summing to 7.6 min.", "r²SCAN+U search for the lowest filling of the orbitals, 2 runs (12 atoms, 3×3×3 k-mesh, spin-polarised, light settings): 7 to 14 s each on 4 vCPUs.", "r²SCAN+U relaxation, 3 runs (spin-polarised, 7 steps): from 35 s (12 atoms, 448 k-points) to 3.0 min (48 atoms, 120 k-points) on 16 vCPUs (Intel Xeon), summing to 4.8 min.", "r²SCAN+U single point with band energies, 2 runs (12 atoms, 960 k-points, spin-polarised): 24 s (bands at 36 k-points) and 58 s (bands at 654 k-points) on 16 vCPUs (Intel Xeon).", "Together these used 4.0 vCPU-hours."]}}